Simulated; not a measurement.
{"formula": "BiAsSe", "space_group": "C2/m", "property": "one free layer's structure and bands, and the energy to peel it off the crystal", "method": {"name": "r²SCAN+rVV10", "program": "dft", "known_error": "In our tests its exfoliation energies lay within the wide scatter of measurements for three crystals and 35% under the one measurement for a fourth, and of gapless layers only graphene has been compared, whose work function it put 0.3 eV too low."}, "notes": ["The layer's values leave out spin–orbit coupling.", "The layer was relaxed with about 14 Å of vacuum between its images, keeping its symmetry, and wasn't tested for distortions or unstable vibrations. Its cell is converged to about 0.3% by its stress, with any steps made between relaxations in fixed cells.", "The space group and the ground state are the bulk crystal's, as are the sizes of the errors in the later notes, though their warnings about the method hold for the layer too."], "caution": "Some of these results are doubtful; see the notes after them.", "values": {"exfoliation_energy_meV_per_Å2": 28.5, "exfoliation_energy_meV_per_atom": 78, "layer_band_gap_eV": 0.0, "layer_work_function_eV": 4.81, "layer_magnetic_order": "none", "layer_thickness_between_outermost_nuclei_Å": 7.16, "layer_strain_when_freed_percent": {"least": -0.3, "greatest": -0.1}, "layer_spacing_in_the_crystal_Å": 10.1, "shortest_contact_between_layers_Å": 3.6}, "structure": {"free_layer": {"layer_group_in_its_standard_setting": "c2/m11", "cell": {"a": 4.036, "b": 4.036, "gamma": 91.1}, "columns": ["element", "x", "y", "height_Å"], "atoms": [["Bi", 0.2129, 0.7871, -2.937], ["Bi", 0.7871, 0.2129, 2.937], ["As", 0.2109, 0.7891, -0.147], ["As", 0.7891, 0.2109, 0.147], ["Se", 0.7456, 0.2544, -3.582], ["Se", 0.2544, 0.7456, 3.582]], "relaxed_in": "r²SCAN+rVV10"}, "bulk_crystal": {"cell": {"a": 5.765, "b": 5.672, "c": 10.102, "beta": 90.07}, "sites": [["Bi", "4i", 0.2127, 0, 0.2922], ["As", "4i", 0.211, 0, 0.015], ["Se", "4i", 0.2599, 0, 0.6476]], "relaxed_in": "r²SCAN+rVV10", "starting_structure": "a calculated one from the Alexandria database"}}, "ground_state": {"method": "r²SCAN+rVV10", "program": "dft", "energy_above_hull_meV_per_atom": 86, "magnetic_order": "none"}, "notes_on_the_results": {"notes": ["The layer's bands touch or nearly do, so in this method any gap is under 0.05 eV.", "The shortest contact between the crystal's layers is Bi–Se, which may be partly a chemical bond, unlike those in the van der Waals crystals of our tests.", "The remaining notes are on the crystal's structure and ground state.", "The ground state's bands, in r²SCAN+rVV10, touch or overlap only slightly, and that functional can close a real gap."]}, "run_times": {"this_property": ["r²SCAN+rVV10 single point, 8 runs (6 atoms): from 8 s (196 k-points, cell with vacuum) to 27 s (1,372 k-points) on 16 vCPUs (AMD EPYC), summing to 2.7 min.", "r²SCAN+rVV10 single point (6 atoms, 64 k-points, cell with vacuum): 12 s on 4 vCPUs (AMD EPYC).", "r²SCAN+rVV10 relaxation in a fixed cell, 4 runs (6 atoms, 196 k-points, cell with vacuum, 5 steps): 13 to 16 s each on 16 vCPUs (AMD EPYC), summing to 59 s.", "r²SCAN+rVV10 single point with band energies (6 atoms, 64 k-points, bands at 123 k-points, cell with vacuum): 12 s on 16 vCPUs (AMD EPYC).", "r²SCAN+rVV10 single point with band energies, 3 runs (6 atoms, 64 k-points, cell with vacuum): from 14 s (bands at 8 k-points) to 27 s (bands at 50 k-points) on 4 vCPUs (AMD EPYC), summing to 57 s.", "Together these used 67 vCPU-minutes."]}}